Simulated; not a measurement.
{"series": "Core levels after a step on bare Ir(111): MCl₅ dissociates at its bond to Cl", "what_changes": "the central atom M", "about": "These values are gathered from the members' own records, and the series may have further members that aren't given here. A pair of members is compared in the methods that have both. The methods disagree on it if two put it in opposite orders, each by more than any stated margin, and it's otherwise too close to tell if one is within that margin. Signs are counted likewise. A percentage is null where the mean size is within the margin. Agreement between methods doesn't show that they're right.", "quantities": [{"quantity": "Cl 2p3/2 binding energy from the Fermi level, in eV", "methods_and_checks": ["Plane-wave PAW DFT in VASP 6.6.1, as the difference of total energies with and without a core hole, corrected on a surface for the hole's periodic images. Each functional takes the same structure, which r²SCAN+rVV10 in our DFT code relaxed, mostly from a learned potential's proposal. Each element's binding energies are tied to one measured line, so the functionals' agreement on their size shows little, and it's their changes between members that test them. The runs have a frozen core, and on our test molecules r²SCAN's 2p shifts of Al, Si, P and S were on average 6 to 7% larger than all-electron PySCF's, by up to 0.6 eV, and some metals' were off by as large a share or more. A small shift whose initial- and final-state parts nearly cancel can be off by a larger one. A member with unlike atoms of an element gives the sort that its note names. Unless the quantity names an element, that atom can be of another element from one member to the next, as the one that binds comes first. Outside metals each face has its own zero, its vacuum level, so a change of binding energy between faces includes that of their potentials, and spectra wouldn't show it as it stands. Members can differ in their site and coverage, and their own records have the known errors."], "members": [{"member": "Mo", "note": "2p3/2 of Cl, bonded to 3 Ir of the surface; its sort is unchecked against measurements", "r²SCAN": 198.66, "RPBE": 198.75, "PBEsol": 198.81}, {"member": "Ta", "note": "2p3/2 of Cl, bonded to 3 Ir of the surface; its sort is unchecked against measurements", "r²SCAN": 198.72, "RPBE": 198.8, "PBEsol": 198.86}, {"member": "W", "note": "2p3/2 of Cl, bonded to 3 Ir of the surface; its sort is unchecked against measurements", "r²SCAN": 198.63, "RPBE": 198.73, "PBEsol": 198.8}], "agreement": {"margin": 0.1, "all methods": {"on_each_member's_sign": {"agree": 3, "disagree": 0}, "on_each_pair's_order": {"agree": 0, "disagree": 0, "too_close_to_tell": 3}}, "RPBE against r²SCAN": {"on_each_member's_sign": {"agree": 3, "disagree": 0}, "on_each_pair's_order": {"agree": 0, "disagree": 0, "too_close_to_tell": 3}, "mean_difference": 0.09, "mean_absolute_difference_as_percent_of_the_mean_size": 0.0, "mean_absolute_difference_in_changes_between_members_as_percent_of_their_mean_size": null}, "PBEsol against r²SCAN": {"on_each_member's_sign": {"agree": 3, "disagree": 0}, "on_each_pair's_order": {"agree": 0, "disagree": 0, "too_close_to_tell": 3}, "mean_difference": 0.153, "mean_absolute_difference_as_percent_of_the_mean_size": 0.1, "mean_absolute_difference_in_changes_between_members_as_percent_of_their_mean_size": null}}}, {"quantity": "shift from the substrate's own line, of a surface atom that the species has changed, in eV", "methods_and_checks": ["Plane-wave PAW DFT in VASP 6.6.1, as the difference of total energies with and without a core hole, corrected on a surface for the hole's periodic images. Each functional takes the same structure, which r²SCAN+rVV10 in our DFT code relaxed, mostly from a learned potential's proposal. Each element's binding energies are tied to one measured line, so the functionals' agreement on their size shows little, and it's their changes between members that test them. The runs have a frozen core, and on our test molecules r²SCAN's 2p shifts of Al, Si, P and S were on average 6 to 7% larger than all-electron PySCF's, by up to 0.6 eV, and some metals' were off by as large a share or more. A small shift whose initial- and final-state parts nearly cancel can be off by a larger one. A member with unlike atoms of an element gives the sort that its note names. Unless the quantity names an element, that atom can be of another element from one member to the next, as the one that binds comes first. Outside metals each face has its own zero, its vacuum level, so a change of binding energy between faces includes that of their potentials, and spectra wouldn't show it as it stands. Members can differ in their site and coverage, and their own records have the known errors."], "members": [{"member": "Mo", "note": "4f7/2 of surface Ir bonded to 9 Ir, and to Mo of the species; its sort is unchecked against measurements", "r²SCAN": 0.06, "RPBE": 0.04, "PBEsol": 0.04}, {"member": "Ta", "note": "4f7/2 of surface Ir bonded to 9 Ir, and to Ta of the species; its sort is unchecked against measurements", "r²SCAN": -0.12, "RPBE": -0.15, "PBEsol": -0.16}, {"member": "W", "note": "4f7/2 of surface Ir bonded to 9 Ir, and to W of the species; its sort is unchecked against measurements", "r²SCAN": -0.04, "RPBE": -0.02, "PBEsol": 0.0}], "agreement": {"margin": 0.1, "all methods": {"on_each_member's_sign": {"agree": 1, "disagree": 0, "too_close_to_tell": 2}, "on_each_pair's_order": {"agree": 1, "disagree": 0, "too_close_to_tell": 2}}, "RPBE against r²SCAN": {"on_each_member's_sign": {"agree": 1, "disagree": 0, "too_close_to_tell": 2}, "on_each_pair's_order": {"agree": 1, "disagree": 0, "too_close_to_tell": 2}, "mean_difference": -0.01, "mean_absolute_difference_as_percent_of_the_mean_size": null, "mean_absolute_difference_in_changes_between_members_as_percent_of_their_mean_size": 27.8}, "PBEsol against r²SCAN": {"on_each_member's_sign": {"agree": 1, "disagree": 0, "too_close_to_tell": 2}, "on_each_pair's_order": {"agree": 1, "disagree": 0, "too_close_to_tell": 2}, "mean_difference": -0.00667, "mean_absolute_difference_as_percent_of_the_mean_size": null, "mean_absolute_difference_in_changes_between_members_as_percent_of_their_mean_size": 44.4}}}]}